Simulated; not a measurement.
{"formula": "Sc5Sn", "space_group": "Cmmm", "property": "magnetic moments under pressure", "method": {"name": "r²SCAN, from cells of slightly less and more volume with the shape and atoms relaxed, at 0 K", "program": "dft", "known_error": "In our tests of r²SCAN on three strongly magnetic metals, the net moment's fall with pressure was within 12% of the measured one in two of them, but three times too small in YFe₂, and in 29 crystals whose d ln m/d ln V was 1 or more, another meta-GGA found no magnetic order in half, and typically differed by a factor of two in the rest."}, "notes": ["The values leave out spin–orbit coupling.", "The remaining notes are on the crystal's structure and ground state.", "r²SCAN can give a metal moments that are too large, or that the real one lacks, and can choose the wrong order."], "caution": "The crystal's structure or ground state is in some doubt; see the notes after the results.", "structure": {"cell": {"a": 4.477, "b": 14.162, "c": 4.481}, "sites": [["Sc", "2a", 0, 0, 0], ["Sc", "4i", 0, 0.3328, 0], ["Sc", "4j", 0, 0.1602, 0.5], ["Sn", "2c", 0.5, 0, 0.5]], "relaxed_in": "r²SCAN", "starting_structure": "a calculated one from the Alexandria database"}, "values": {"log_moment_slope_with_log_volume": 0.65, "hydrostatic_bulk_modulus_GPa": 64.6}, "ground_state": {"method": "r²SCAN", "program": "dft", "energy_above_hull_meV_per_atom": 39, "magnetic_order": "ferromagnetic", "kind_of_order_is_decided_in_this_method": false}, "notes_on_the_results": {"notes": ["With 2% less and more volume (steps of 0.02 in ln V), and the shape and atoms relaxed, in the same magnetic order, the pressure changes by +1.34 and −1.24 GPa, which is a bulk modulus of 64.6 GPa. Each 1% of volume changes a by 0.32%, b by 0.31% and c by 0.37%.", "The integral of the spin density's size, which is 0.51 μB per atom, changes by −1.32% when squeezed and by +1.30% when stretched, so d ln m/d ln V is 0.65. The net moment changes by −0.032 and +0.031 μB per formula unit.", "The remaining notes are on the crystal's structure and ground state.", "The magnetic order is undecided, since the lowest states are too close to rank with confidence."]}, "run_times": {"this_property": ["r²SCAN relaxation in a fixed cell, 8 runs (6 atoms, 648 k-points, spin-polarised): from 14 s (1 step) to 24 s (3 steps) on 16 vCPUs (AMD EPYC), summing to 2.6 min."]}}